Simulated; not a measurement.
{"formula": "Sc4Rh3Pd", "space_group": "P4/mmm", "property": "electric field gradients and quadrupole couplings", "method": {"name": "r²SCAN", "program": "dft", "known_error": "In our tests on 74 crystals, 83 quadrupole couplings of various elements lay typically 10% from the measured ones, and within 25% four times in five, though small ones can be far off."}, "notes": ["The gradients are for atoms at rest. Vzz is the tensor's principal value of largest size. A coupling is the size of eQVzz/h, for the isotope's tabulated quadrupole moment Q (Stone, IAEA, INDC(NDS)-0833, 2021). A site's number counts its element's sites in the structure's order."], "caution": "Some of these results are doubtful; see the notes after them.", "structure": {"cell": {"a": 3.204, "c": 13.147}, "sites": [["Sc", "2g", 0, 0, 0.1232], ["Sc", "2g", 0, 0, 0.3696], ["Rh", "1c", 0.5, 0.5, 0], ["Rh", "2h", 0.5, 0.5, 0.2483], ["Pd", "1d", 0.5, 0.5, 0.5]], "relaxed_in": "r²SCAN", "starting_structure": "a guess, made by putting other elements into another crystal's structure, and relaxing or resizing it with learned potentials"}, "values": {"sites": {"Sc1": {"Vzz_1e21_V_per_m2": -0.71, "asymmetry": 0.0, "Vzz_axis": "along c", "isotope": "45Sc", "quadrupole_coupling_size_MHz": 3.76, "highest_NQR_line_MHz": 0.806}, "Sc2": {"Vzz_1e21_V_per_m2": -0.3, "asymmetry": 0.0, "Vzz_axis": "along c", "isotope": "45Sc", "quadrupole_coupling_size_MHz": 1.61, "highest_NQR_line_MHz": 0.345}, "Rh1": {"Vzz_1e21_V_per_m2": 1.52, "asymmetry": 0.0}, "Rh2": {"Vzz_1e21_V_per_m2": 1.38, "asymmetry": 0.0}, "Pd": {"Vzz_1e21_V_per_m2": null}}}, "ground_state": {"method": "r²SCAN", "program": "dft", "energy_above_hull_meV_per_atom": 6, "magnetic_order": "none"}, "notes_on_the_results": {"notes": ["In 10²¹ V/m², Vzz comes out as −0.11 (asymmetry 0.00) at Pd. That isn't given as a value, since it changes much with the k-points.", "At Rh1 and Rh2, a coarser mesh of k-points may change the gradient by up to a quarter, or by 0.04 × 10²¹ V/m² where it is small."]}, "run_times": {"this_property": ["r²SCAN single point with electric field gradients (8 atoms, 2,888 k-points): 15 s on 16 vCPUs (AMD EPYC).", "r²SCAN single point with electric field gradients (8 atoms, 1,350 k-points): 27 s on 4 vCPUs (AMD EPYC).", "Together these used 5.8 vCPU-minutes."]}}